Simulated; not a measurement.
{"series": "Re on C's site in different crystals, at a charge of +1, as a scatterer of heat", "what_changes": "the host, in order of its own conductivity", "about": "These values are gathered from the members' own records, and the series may have further members that aren't given here. A pair of members is compared in the methods that have both. The methods disagree on it if two put it in opposite orders, each by more than any stated margin, and it's otherwise too close to tell if one is within that margin. Signs are counted likewise. A percentage is null where the mean size is within the margin. Agreement between methods doesn't show that they're right.", "quantities": [{"quantity": "the thermal resistivity that 1e20 defects per cm³ add at 300 K, in m K/kW", "methods_and_checks": ["Each value is from VASP's force constants in that method, our T-matrix for one defect, and phono3py's Boltzmann equation, with our own sum over the three lowest branches. HSE06 and PBEsol take part of their force constants from r²SCAN, so the three aren't independent. Scattering by free carriers is left out, and for dopants that give them the measured added resistivity is typically four times r²SCAN's. For other impurities r²SCAN's is typically off by a factor of 1.6, either way. Both missed our pass mark of 1.5. Defects nearly always lower the conductivity, so the tally of signs says little here."], "members": [{"member": "4H-SiC", "note": "It's at 2a (0, 0, 0.1874). In r²SCAN the guest has moved 0.9 Å off the site of the C that it replaces, so it isn't a plain substitution.", "r²SCAN": 7.71, "HSE06": 7.64, "PBEsol": 8.24}, {"member": "3C-SiC", "note": "In r²SCAN the guest has moved 1.0 Å off the site of the C that it replaces, so it isn't a plain substitution.", "r²SCAN": 6.54, "HSE06": 6.49, "PBEsol": 7.1}, {"member": "diamond", "r²SCAN": 2.06, "HSE06": 1.94, "PBEsol": 2.05}], "agreement": {"all methods": {"on_each_member's_sign": {"agree": 3, "disagree": 0}, "on_each_pair's_order": {"agree": 3, "disagree": 0}}, "HSE06 against r²SCAN": {"on_each_member's_sign": {"agree": 3, "disagree": 0}, "on_each_pair's_order": {"agree": 3, "disagree": 0}, "mean_difference": -0.08, "mean_absolute_difference_as_percent_of_the_mean_size": 1.5, "mean_absolute_difference_in_changes_between_members_as_percent_of_their_mean_size": 1.2}, "PBEsol against r²SCAN": {"on_each_member's_sign": {"agree": 3, "disagree": 0}, "on_each_pair's_order": {"agree": 3, "disagree": 0}, "mean_difference": 0.36, "mean_absolute_difference_as_percent_of_the_mean_size": 6.7, "mean_absolute_difference_in_changes_between_members_as_percent_of_their_mean_size": 10.1}}}, {"quantity": "the fall in the conductivity, as a mean over directions, at 300 K with 1e20 defects per cm³, in per cent", "methods_and_checks": ["Each value is from VASP's force constants in that method, our T-matrix for one defect, and phono3py's Boltzmann equation, with our own sum over the three lowest branches. HSE06 and PBEsol take part of their force constants from r²SCAN, so the three aren't independent. Scattering by free carriers is left out, and for dopants that give them the measured added resistivity is typically four times r²SCAN's. For other impurities r²SCAN's is typically off by a factor of 1.6, either way. Both missed our pass mark of 1.5. Defects nearly always lower the conductivity, so the tally of signs says little here."], "members": [{"member": "4H-SiC", "note": "It's at 2a (0, 0, 0.1874). In r²SCAN the guest has moved 0.9 Å off the site of the C that it replaces, so it isn't a plain substitution.", "r²SCAN": 76.1, "HSE06": 77.6, "PBEsol": 77.4}, {"member": "3C-SiC", "note": "In r²SCAN the guest has moved 1.0 Å off the site of the C that it replaces, so it isn't a plain substitution.", "r²SCAN": 75.7, "HSE06": 77.0, "PBEsol": 76.7}, {"member": "diamond", "r²SCAN": 82.3, "HSE06": 83.0, "PBEsol": 82.0}], "agreement": {"margin": 1.0, "all methods": {"on_each_member's_sign": {"agree": 3, "disagree": 0}, "on_each_pair's_order": {"agree": 2, "disagree": 0, "too_close_to_tell": 1}}, "HSE06 against r²SCAN": {"on_each_member's_sign": {"agree": 3, "disagree": 0}, "on_each_pair's_order": {"agree": 2, "disagree": 0, "too_close_to_tell": 1}, "mean_difference": 1.17, "mean_absolute_difference_as_percent_of_the_mean_size": 1.5, "mean_absolute_difference_in_changes_between_members_as_percent_of_their_mean_size": 12.1}, "PBEsol against r²SCAN": {"on_each_member's_sign": {"agree": 3, "disagree": 0}, "on_each_pair's_order": {"agree": 2, "disagree": 0, "too_close_to_tell": 1}, "mean_difference": 0.667, "mean_absolute_difference_as_percent_of_the_mean_size": 1.1, "mean_absolute_difference_in_changes_between_members_as_percent_of_their_mean_size": 24.2}}}, {"quantity": "the guest's mean stiffness against being moved alone, as a change in per cent from that of the atom that it replaces", "methods_and_checks": ["Each value is from VASP's force constants in that method, our T-matrix for one defect, and phono3py's Boltzmann equation, with our own sum over the three lowest branches. HSE06 and PBEsol take part of their force constants from r²SCAN, so the three aren't independent. Scattering by free carriers is left out, and for dopants that give them the measured added resistivity is typically four times r²SCAN's. For other impurities r²SCAN's is typically off by a factor of 1.6, either way. Both missed our pass mark of 1.5."], "members": [{"member": "4H-SiC", "note": "It's at 2a (0, 0, 0.1874). In r²SCAN the guest has moved 0.9 Å off the site of the C that it replaces, so it isn't a plain substitution.", "r²SCAN": 12.0, "HSE06": 12.0, "PBEsol": 14.0}, {"member": "3C-SiC", "note": "In r²SCAN the guest has moved 1.0 Å off the site of the C that it replaces, so it isn't a plain substitution.", "r²SCAN": 13.0, "HSE06": 13.0, "PBEsol": 14.0}, {"member": "diamond", "r²SCAN": 14.0, "HSE06": 7.0, "PBEsol": 11.0}], "agreement": {"margin": 2.0, "all methods": {"on_each_member's_sign": {"agree": 3, "disagree": 0}, "on_each_pair's_order": {"agree": 0, "disagree": 0, "too_close_to_tell": 3}}, "HSE06 against r²SCAN": {"on_each_member's_sign": {"agree": 3, "disagree": 0}, "on_each_pair's_order": {"agree": 0, "disagree": 0, "too_close_to_tell": 3}, "mean_difference": -2.33, "mean_absolute_difference_as_percent_of_the_mean_size": 17.9, "mean_absolute_difference_in_changes_between_members_as_percent_of_their_mean_size": null}, "PBEsol against r²SCAN": {"on_each_member's_sign": {"agree": 3, "disagree": 0}, "on_each_pair's_order": {"agree": 0, "disagree": 0, "too_close_to_tell": 3}, "mean_difference": 0.0, "mean_absolute_difference_as_percent_of_the_mean_size": 15.4, "mean_absolute_difference_in_changes_between_members_as_percent_of_their_mean_size": null}}}]}